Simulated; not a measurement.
{"formula": "RbLiUTe3", "space_group": "P2_1/m", "property": "band gap", "method": {"name": "HSE06, without phonons or spin–orbit coupling", "program": "dft", "known_error": "We have no test on such magnets, and in our tests on four magnetic dioxides of actinides HSE06 missed the measured gap by 0.3 eV on average."}, "notes": ["Whether the gap is direct is judged in the zone of the magnetic cell, which is twice as large as the crystal's primitive cell and folds its bands.", "HSE06 with spin–orbit coupling isn't set up here for magnets.", "Spin–orbit coupling, which is left out, splits a partly filled f shell, and may change this gap markedly.", "The remaining notes are on the crystal's structure and ground state.", "A partly filled 5f shell has several states in r²SCAN, and a calculation can end in one that is up to 0.1 eV per atom above the lowest, with another gap and another ranking of the magnetic orders. In our tests, r²SCAN's volumes for metals with moments on uranium ran from 4% too small to 7% too large.", "DFT can miss strong correlation in the 5f bands of uranium, so the real states at the Fermi level may be quite different.", "r²SCAN+rVV10 can give a metal moments that are too large, or that the real one lacks, and can choose the wrong order."], "caution": "The crystal's structure or ground state is in some doubt; see the notes after the results.", "structure": {"cell": {"a": 9.684, "b": 4.517, "c": 10.323, "beta": 107.57}, "sites": [["Rb", "2e", 0.2103, 0.25, 0.2575], ["Li", "2e", 0.0802, 0.25, 0.5959], ["U", "2e", 0.6824, 0.25, 0.1538], ["Te", "2e", 0.1145, 0.25, 0.8734], ["Te", "2e", 0.5371, 0.25, 0.841], ["Te", "2e", 0.7828, 0.25, 0.4567]], "relaxed_in": "r²SCAN+rVV10", "starting_structure": "a calculated one from the Alexandria database"}, "values": {"band_gap_eV": 1.55, "gap_type": "direct", "least_direct_gap_eV": 1.55, "band_gap_with_spin_orbit_eV": null}, "ground_state": {"method": "r²SCAN+rVV10", "program": "dft", "energy_above_hull_meV_per_atom": 27, "band_gap_eV": 0.0, "band_gap_with_spin_orbit_eV": 0.0, "magnetic_order": "antiferromagnetic", "kind_of_order_is_decided_in_this_method": false}, "notes_on_the_results": {"notes": ["The structure was relaxed as a metal's, since r²SCAN+rVV10 leaves it no gap.", "The remaining notes are on the crystal's structure and ground state.", "Another structure of this formula, one from OQMD in space group Cmcm, lies 22 meV per atom below the crystal.", "The ground state's moments on uranium are the spins alone, without the orbital moments that spin–orbit coupling brings. The real moments on uranium, and their order, may be quite different, and in many such metals they vanish.", "The magnetic order is undecided, since the lowest states are too close to rank with confidence."]}, "run_times": {"this_property": ["HSE06 single point with band energies, 2 runs (24 atoms, 15 k-points, bands at 9 k-points, spin-polarised): 32 to 77 min each on 32 vCPUs (Intel Xeon).", "PBEsol+U single point, 2 runs (24 atoms, 6 k-points, spin-polarised): 2.4 to 3.5 min each on 4 vCPUs (Intel Xeon).", "PBEsol+U search for the lowest filling of the orbitals (24 atoms, 6 k-points, spin-polarised, light settings): 4.5 min on 4 vCPUs (Intel Xeon).", "Together these used 58 vCPU-hours."]}}